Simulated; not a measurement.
{"series": "Exchange of I in TiI4 with a co-reactant, in the gas", "what_changes": "the co-reactant", "about": "These values are gathered from the members' own records, and the series may have further members that aren't given here. A pair of members is compared in the methods that have both. The methods disagree on it if two put it in opposite orders, each by more than any stated margin, and it's otherwise too close to tell if one is within that margin. Signs are counted likewise. A percentage is null where the mean size is within the margin. Agreement between methods doesn't show that they're right.", "quantities": [{"quantity": "the reaction's enthalpy at 298 K, in kJ/mol", "methods_and_checks": ["Single points, in Gaussian bases, on PBE0-D3(BJ) structures, with shared vibrational and spin–orbit terms. CCSD(T) is in a triple-zeta basis, with MP2's correction to quadruple zeta. A member may never have been made. The check that follows covers only the members that are marked as within it. On 30 measured exchange enthalpies (nearly all the mean, per ligand, of replacing all of a centre's halides, methyls or hydrides with HF or water), ωB97M-V is off by a mean of 5 kJ/mol (11%), and passes the marks that were set beforehand."], "members": [{"member": "H2, which leaves H on the centre and gives H–I", "ωB97M-V": 144.7, "PBE0-D3(BJ)": 165.5, "r²SCAN-D4": 176.4, "ωB97M(2)": 185.5, "CCSD(T)": 168.5}, {"member": "SiH4, which leaves H on the centre and gives SiH3–I", "ωB97M-V": 83.8, "PBE0-D3(BJ)": 100.8, "r²SCAN-D4": 110.2, "ωB97M(2)": 123.3, "CCSD(T)": 107.2}, {"member": "HF, which leaves F on the centre and gives H–I", "note": "ωB97M-V's reaction energy is 25 kJ/mol below CCSD(T)'s -6 (both electronic), so the main value is unsure.", "ωB97M-V": -39.7, "PBE0-D3(BJ)": -22.1, "r²SCAN-D4": -34.9, "ωB97M(2)": -7.8, "CCSD(T)": -14.3}, {"member": "NH3, which leaves NH2 on the centre and gives H–I", "ωB97M-V": 43.1, "PBE0-D3(BJ)": 59.3, "r²SCAN-D4": 59.3, "ωB97M(2)": 76.0, "CCSD(T)": 58.4}, {"member": "H2O, which leaves OH on the centre and gives H–I", "ωB97M-V": -8.3, "PBE0-D3(BJ)": 9.9, "r²SCAN-D4": 3.9, "ωB97M(2)": 24.3, "CCSD(T)": 11.7}, {"member": "H2S, which leaves SH on the centre and gives H–I", "ωB97M-V": 40.8, "PBE0-D3(BJ)": 45.4, "r²SCAN-D4": 45.2, "ωB97M(2)": 56.7, "CCSD(T)": 48.3}], "agreement": {"margin": 4.0, "all methods": {"on_each_member's_sign": {"agree": 5, "disagree": 1}, "on_each_pair's_order": {"agree": 14, "disagree": 0, "too_close_to_tell": 1}}, "PBE0-D3(BJ) against ωB97M-V": {"on_each_member's_sign": {"agree": 5, "disagree": 1}, "on_each_pair's_order": {"agree": 14, "disagree": 0, "too_close_to_tell": 1}, "mean_difference": 15.7, "mean_absolute_difference_as_percent_of_the_mean_size": 26.2, "mean_absolute_difference_in_changes_between_members_as_percent_of_their_mean_size": 7.3}, "r²SCAN-D4 against ωB97M-V": {"on_each_member's_sign": {"agree": 5, "disagree": 0, "too_close_to_tell": 1}, "on_each_pair's_order": {"agree": 14, "disagree": 0, "too_close_to_tell": 1}, "mean_difference": 16.0, "mean_absolute_difference_as_percent_of_the_mean_size": 26.6, "mean_absolute_difference_in_changes_between_members_as_percent_of_their_mean_size": 17.1}, "ωB97M(2) against ωB97M-V": {"on_each_member's_sign": {"agree": 5, "disagree": 1}, "on_each_pair's_order": {"agree": 14, "disagree": 0, "too_close_to_tell": 1}, "mean_difference": 32.3, "mean_absolute_difference_as_percent_of_the_mean_size": 53.7, "mean_absolute_difference_in_changes_between_members_as_percent_of_their_mean_size": 12.3}, "CCSD(T) against ωB97M-V": {"on_each_member's_sign": {"agree": 5, "disagree": 1}, "on_each_pair's_order": {"agree": 14, "disagree": 0, "too_close_to_tell": 1}, "mean_difference": 19.2, "mean_absolute_difference_as_percent_of_the_mean_size": 32.0, "mean_absolute_difference_in_changes_between_members_as_percent_of_their_mean_size": 9.9}}}, {"quantity": "the saddle point's enthalpy over the separate reactants at 298 K, in kJ/mol", "methods_and_checks": ["Single points, in Gaussian bases, on PBE0-D3(BJ) structures, with shared vibrational and spin–orbit terms. CCSD(T) is in a triple-zeta basis, with MP2's correction to quadruple zeta. A member may never have been made. The check that follows covers only the members that are marked as within it. A check on 9 measured activation energies (of β-hydride elimination from alkyls of B, Al and Ga, and of the decay of SiH4, Si2H6 and GeH4) missed its marks, as only 5 gave a saddle in PBE0. With ωB97M-V added for such saddles, 9 of the same cases give one, and ωB97M-V is off by a mean of 10 kJ/mol (6.3%), and most on Si2H6, whose saddle lies under its products. Its changes between like molecules are 83% off, and too few are clear for a verdict. Any complex of the two reactants isn't calculated here. Where a Lewis acid meets a base such as NH3 or H2O, the barrier from their complex can be higher by 100 kJ/mol or more."], "members": [{"member": "H2, which leaves H on the centre and gives H–I", "ωB97M-V": 156.7, "PBE0-D3(BJ)": 155.8, "r²SCAN-D4": 164.4, "ωB97M(2)": 185.0, "CCSD(T)": 170.1}, {"member": "SiH4, which leaves H on the centre and gives SiH3–I", "ωB97M-V": 108.3, "PBE0-D3(BJ)": 90.1, "r²SCAN-D4": 109.0, "ωB97M(2)": 121.3, "CCSD(T)": 110.6}, {"member": "HF, which leaves F on the centre and gives H–I", "note": "ωB97M-V's reaction energy is 25 kJ/mol below CCSD(T)'s -6 (both electronic), so the main value is unsure.", "ωB97M-V": 34.0, "PBE0-D3(BJ)": 30.9, "r²SCAN-D4": 19.9, "ωB97M(2)": 50.3, "CCSD(T)": 46.0}, {"member": "NH3, which leaves NH2 on the centre and gives H–I", "ωB97M-V": 65.1, "PBE0-D3(BJ)": 53.9, "r²SCAN-D4": 49.8, "ωB97M(2)": 84.5, "CCSD(T)": 67.6}, {"member": "H2O, which leaves OH on the centre and gives H–I", "ωB97M-V": 42.1, "PBE0-D3(BJ)": 37.8, "r²SCAN-D4": 31.7, "ωB97M(2)": 62.7, "CCSD(T)": 50.9}, {"member": "H2S, which leaves SH on the centre and gives H–I", "ωB97M-V": 89.9, "PBE0-D3(BJ)": 66.1, "r²SCAN-D4": 68.9, "ωB97M(2)": 98.3, "CCSD(T)": 90.3}], "agreement": {"margin": 4.0, "all methods": {"on_each_member's_sign": {"agree": 6, "disagree": 0}, "on_each_pair's_order": {"agree": 15, "disagree": 0}}, "PBE0-D3(BJ) against ωB97M-V": {"on_each_member's_sign": {"agree": 6, "disagree": 0}, "on_each_pair's_order": {"agree": 15, "disagree": 0}, "mean_difference": -10.2, "mean_absolute_difference_as_percent_of_the_mean_size": 12.4, "mean_absolute_difference_in_changes_between_members_as_percent_of_their_mean_size": 19.9}, "r²SCAN-D4 against ωB97M-V": {"on_each_member's_sign": {"agree": 6, "disagree": 0}, "on_each_pair's_order": {"agree": 15, "disagree": 0}, "mean_difference": -8.73, "mean_absolute_difference_as_percent_of_the_mean_size": 13.9, "mean_absolute_difference_in_changes_between_members_as_percent_of_their_mean_size": 23.3}, "ωB97M(2) against ωB97M-V": {"on_each_member's_sign": {"agree": 6, "disagree": 0}, "on_each_pair's_order": {"agree": 15, "disagree": 0}, "mean_difference": 17.7, "mean_absolute_difference_as_percent_of_the_mean_size": 21.4, "mean_absolute_difference_in_changes_between_members_as_percent_of_their_mean_size": 15.0}, "CCSD(T) against ωB97M-V": {"on_each_member's_sign": {"agree": 6, "disagree": 0}, "on_each_pair's_order": {"agree": 15, "disagree": 0}, "mean_difference": 6.57, "mean_absolute_difference_as_percent_of_the_mean_size": 7.9, "mean_absolute_difference_in_changes_between_members_as_percent_of_their_mean_size": 12.0}}}]}